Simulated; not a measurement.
{"formula": "MgH2Se2O8", "space_group": "P2_1/c", "property": "electric field gradients and quadrupole couplings", "method": {"name": "r²SCAN", "program": "dft", "known_error": "In our tests on 74 crystals, 83 quadrupole couplings of various elements lay typically 10% from the measured ones, and within 25% four times in five, though small ones can be far off."}, "notes": ["The gradients are for atoms at rest. Vzz is the tensor's principal value of largest size. A coupling is the size of eQVzz/h, for the isotope's tabulated quadrupole moment Q (Stone, IAEA, INDC(NDS)-0833, 2021). A site's number counts its element's sites in the structure's order.", "Our tests had no ²H. Where water or a CH₃, NH₃ or NH₄ group turns, a measured coupling is an average, and can be far smaller.", "The remaining notes are on the crystal's structure and ground state.", "The gap in r²SCAN is typically 20 to 30% too narrow, by our tests."], "caution": "Some of these results are doubtful; see the notes after them.", "values": {"sites": {"Mg": {"Vzz_1e21_V_per_m2": 0.5, "asymmetry": 0.15, "Vzz_axis": "towards a neighbouring O", "isotope": "25Mg", "quadrupole_coupling_size_MHz": 2.4, "highest_NQR_line_MHz": 0.715}, "H": {"Vzz_1e21_V_per_m2": 2.9, "asymmetry": 0.19, "isotope": "2H", "quadrupole_coupling_size_MHz": 0.2, "highest_NQR_line_MHz": 0.16}, "Se": {"Vzz_1e21_V_per_m2": 7.88, "asymmetry": 0.33}, "O1": {"Vzz_1e21_V_per_m2": 18.2, "asymmetry": 0.03, "isotope": "17O", "quadrupole_coupling_size_MHz": 11.2, "highest_NQR_line_MHz": 3.37}, "O2": {"Vzz_1e21_V_per_m2": 17.8, "asymmetry": 0.23, "isotope": "17O", "quadrupole_coupling_size_MHz": 11.0, "highest_NQR_line_MHz": 3.27}, "O3": {"Vzz_1e21_V_per_m2": -15.8, "asymmetry": 0.97, "isotope": "17O", "quadrupole_coupling_size_MHz": 9.8, "highest_NQR_line_MHz": 2.61}, "O4": {"Vzz_1e21_V_per_m2": 18.1, "asymmetry": 0.15, "isotope": "17O", "quadrupole_coupling_size_MHz": 11.2, "highest_NQR_line_MHz": 3.34}}}, "structure": {"cell": {"a": 5.096, "b": 8.629, "c": 8.284, "beta": 118.62}, "sites": [["Mg", "2a", 0, 0, 0], ["H", "4e", 0.4318, 0.0111, 0.6408], ["Se", "4e", 0.3322, 0.6819, 0.2806], ["O", "4e", 0.0505, 0.6295, 0.3068], ["O", "4e", 0.3067, 0.6366, 0.7183], ["O", "4e", 0.3118, 0.5856, 0.0928], ["O", "4e", 0.3458, 0.1468, 0.0419]], "relaxed_in": "r²SCAN", "starting_structure": "a measured one from the Crystallography Open Database"}, "ground_state": {"method": "r²SCAN", "program": "dft", "energy_above_hull_meV_per_atom": 9, "magnetic_order": "none"}, "notes_on_the_results": {"notes": ["Where the asymmetry is near 1, Vzz's sign and axis say little."]}, "run_times": {"this_property": ["r²SCAN single point with electric field gradients (26 atoms, 120 k-points): 8 s on 16 vCPUs (AMD EPYC)."]}}